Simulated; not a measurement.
{"formula": "Ag5IO6", "space_group": "R-3c", "property": "an insulator's quasiparticle gap, as photoemission measures it", "method": {"name": "G₀W₀, starting from the crystal as relaxed in r²SCAN", "program": "dft", "settings": {"start": "PBE"}, "in_general": "One step of many-body perturbation theory corrects a starting functional's band edges for screened exchange and correlation. Excitons, phonons and spin–orbit coupling, which usually lower absorption edges, are left out. Started from r²SCAN it averaged 0.1 eV above 24 simple solids' measured gaps, and started from HSE06 0.3, scattering by 0.2. From r²SCAN, shallow filled d levels left gaps too narrow, by 1.4 eV in CuCl and 0.5 in ZnO, probably partly because our basis is incomplete. The DFT code calculates the quasiparticle levels. Our own scripts extrapolate them in plane waves and k-points, interpolate the corrections onto the crystal's denser bands, and for heavy atoms may estimate spin–orbit coupling from its effect in r²SCAN."}, "values": {"band_gap_by_G₀W₀_from_PBE_in_eV": null, "least_direct_gap_by_G₀W₀_from_PBE_in_eV": null, "excess_of_the_least_direct_gap_over_the_band_gap_by_G₀W₀_from_PBE_in_eV": null}, "structure": {"cell": {"a": 5.9, "c": 32.557}, "sites": [["Ag", "12c", 0, 0, 0.1486], ["Ag", "18e", 0.2962, 0, 0.25], ["I", "6b", 0, 0, 0], ["O", "36f", 0.051, 0.2873, 0.4666]], "relaxed_in": "r²SCAN", "starting_structure": "a measured one from the Crystallography Open Database"}, "notes_on_the_results": {"notes": ["G₀W₀ from PBE: no result, since PBE leaves this crystal with no gap, or one under 0.1 eV, and so would screen it as a metal. It counts as no value, but on 4 k-points and with nothing extrapolated, the start's gap was 0.07 eV, and G₀W₀'s was 0.52."]}, "run_times": {"this_calculation": ["G₀W₀@PBE quasiparticle energies with their ground state (24 atoms, 4 k-points, 891 bands, 100 eV screening cutoff): 4.4 min on 4 vCPUs (Intel Xeon)."]}}